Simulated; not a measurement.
{"formula": "TiSi2O6", "space_group": "C2/c", "property": "refractive index and optical absorption", "method": {"name": "r²SCAN by independent particles, moved to HSE06's gap, without excitons, local fields, phonons or spin–orbit coupling", "program": "dft", "known_error": "In our tests on 54 crystals with direct gaps over 1.2 eV, it missed the refractive index measured below the gap by 3% on average, while Abbe numbers were about a quarter too high, and absorption near the edge was often only half the measured."}, "notes": ["The onsets share the error of HSE06's gap. In our tests on 35 oxides of early transition metals to which it gave over 4 eV, HSE06's gap was always wider than the measured one, mostly an edge of absorption, by 1.0 eV on average.", "The remaining notes are on the crystal's structure and ground state.", "In a wide-gap oxide of Ti, V, Nb, Ta, Mo or W, the gap in r²SCAN is typically 0 to 15% below the measured edge of absorption, by our tests."], "structure": {"cell": {"a": 9.614, "b": 8.731, "c": 5.312, "beta": 109.92}, "sites": [["Ti", "4e", 0, 0.1084, 0.25], ["Si", "8f", 0.2017, 0.4164, 0.25], ["O", "8f", 0.1166, 0.0697, 0.6332], ["O", "8f", 0.1398, 0.2422, 0.2227], ["O", "8f", 0.1419, 0.4932, 0.9576]], "relaxed_in": "r²SCAN", "starting_structure": "a calculated one from the Materials Project"}, "values": {"refractive_index_at_long_wavelengths": 1.8, "electronic_permittivity": 3.24, "refractive_index_at_589_nm": 1.83, "refractive_index_at_589_nm_by_polarisation": {"at 4° from c": 1.78, "along b": 1.84, "nearly perpendicular to the bc plane": 1.88}, "birefringence_at_long_wavelengths": 0.085, "birefringence_at_589_nm": 0.096, "abbe_number": 34, "onset_of_direct_absorption_at_1_per_μm_eV": 5.29, "onset_above_band_gap_eV": 0.08, "onset_of_direct_absorption_at_10_per_μm_eV": 5.4, "direct_absorption_at_589_nm_per_μm": 0, "efficiency_of_an_ideal_solar_cell_0.5_μm_thick_by_direct_absorption_percent": 0.0}, "ground_state": {"method": "r²SCAN", "program": "dft", "energy_above_hull_meV_per_atom": 24, "magnetic_order": "none"}, "notes_on_the_results": {"notes": ["Every transition is moved up by 1.34 eV, which makes the least direct gap 5.25 eV, as in HSE06. The band gap in HSE06 is 5.22 eV, and without phonons nothing is absorbed between the two.", "The transition across r²SCAN's least direct gap, at Γ, is weak: its Kane energy 2|p|²/m is 0.10 eV, as a mean over polarisations. The first transition at that point whose mean Kane energy is 1 eV or more lies 1.13 eV higher.", "Some polarisation reaches 1 per μm at 5.26 eV, and at 5.39 eV all of them do, a spread of 0.13 eV.", "Up to 12 eV, the mean ε₂, smoothed, has peaks of 4.0 at 5.9 eV and 3.0 at 9.0 eV."]}, "run_times": {"this_property": ["HSE06 single point with band energies (18 atoms, 30 k-points, bands at 3 k-points): 64 s on 16 vCPUs (AMD EPYC).", "r²SCAN single point with independent-particle optics, 2 runs (18 atoms, 90 k-points): 19 s (1 k-point for the optics, 40 empty bands) and 4.7 min (59 empty bands) on 4 vCPUs (Intel Xeon).", "Together these used 37 vCPU-minutes."]}}